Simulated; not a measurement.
{"film": "Rh", "face": "Rh(111)", "precursor": "Rh(acac)3", "co_reactants": ["Zn(C2H5)2"], "abbreviations": {"Hacac": "acetylacetone (enol), C5H8O2", "acac": "acetylacetonate, C5H7O2"}, "about": "A calculated cycle of thermal atomic layer deposition (ALD), in growth on one face of the film itself, so it says nothing of nucleation on another material. Its values are calculated, and use a measurement only where they say so. The precursor and the process may never have been tried, and volatility wasn't calculated. * marks an adsorbed species, (g) a gas and (s) a solid. Formulas show which atoms are joined, and no multiple bonds.", "caveat": "In rev-vdW-DF2's tests of this slab with Cl, CO and an adatom, a finer k-mesh than the energies' moved an energy of adsorption by up to 0.01 eV (0.6%), a wider cell (where the site was the same) by 0.04 eV (2.1%), and more held layers by 0.06 eV (3.0%), where the percentages are of those energies' mean size. The clean slab has no moment in rev-vdW-DF2, but r²SCAN+rVV10 has a magnetic state that is 3 meV an atom lower, which isn't used.", "series": ["Thermal ALD on Rh(111) with Zn(C2H5)2, in which the metal's precursor changes", "Thermal ALD on Rh(111) from Rh(acac)3, in which the co-reactant changes", "Thermal ALD from Rh(acac)3 and Zn(C2H5)2, in which the film or its face changes"], "conditions": "Rh(acac)3 at 10 Pa for 2 s, then Zn(C2H5)2 at 100 Pa for 10 s, each followed by 5 s in vacuum.", "method": {"slab": "The slab was cut from the crystal at rev-vdW-DF2's lattice (a = 3.811 Å), and is 6.6 Å thick, with its lowest 50% of atoms held.", "dft": "Plane-wave PAW DFT in our DFT code. Each adsorbed fragment and each step was calculated alone on a slab about 11 to 14 Å wide. Learned potentials proposed poses and paths, and rev-vdW-DF2 gave the structures and the adsorbates' harmonic vibrations. r²SCAN+rVV10, optB88-vdW and RPBE are single points on those. optB88-vdW is close kin to rev-vdW-DF2, so their agreement shows little. RPBE has no dispersion, and can leave a molecule unbound on those structures, which acts as a false barrier to its landing, so its kinetics means little for bulky precursors. r²SCAN+rVV10 would make this slab a magnet, so for states with a moment it ran without spin, and rev-vdW-DF2's change with spin was added. ", "network": "The steps were listed by rule: the loss of each ligand, the scissions of small fragments, chosen transfers of H and of ligands, and the ways to volatile products. A step outside that list may be faster. A metal complex or silane that any of our cycles doses is taken only in the pose in which it lands, even where a step makes it on the face. Some have a form that is lower by 0.2 to about 2 eV, so such a step can be far too slow. A larger ligand breaks down only by the one or two routes that a rough search with the learned potential PET-MAD found easiest, and takes H in one order. That choice matters: for one Ru precursor, adding other cycles' carbon fragments cut the growth 7 to 600 times, and the precursor's own deposition thousands of times. The co-reactant by itself runs on all this cycle's steps, which depend on the precursor's ligands, so its own deposit, and whether growth counts as self-limited, can differ greatly between cycles on one face.", "rates": "Harmonic transition-state theory, on the adsorbates' own modes less a saddle's lowest, with those under 50 cm⁻¹ raised to that, and ideal gases with their full entropy. There's no tunnelling, and equivalent paths count once. Diffusion and a molecule's landing in its adsorbed state are assumed to have no barrier. An atom joins or leaves a solid, with no barrier, as a bare adatom. On a flat face a lone one usually lies well above the solid, so the last ligand may leave more easily at a real step or island. A metal atom can also do so with one of the face's O, as at a kink, and in a further run with one halogen. Either can give etching, which may or may not be real. Where DFT's layers of a compound film's own elements, or of Al or Zn, gather into islands, atoms also pass straight between those and the solids, which can speed etching as well as growth, though a step's values are a lone adatom's. Other atoms first have to leave theirs.", "simulation": "Our own mean-field rate equations, with 15 sites a nm² and nothing fitted to measurements, ran from the clean face for up to 100 cycles. Residues can go on building up for thousands, so even a growth that isn't marked as still changing may later fall, or stop. By-products never return, one with a metal, Si or B but no C or H leaves no faster than its vapour pressure in that functional allows (where it isn't also a reactant, and the calculated solids and 100 Pa of O2 can make it up; RPBE's is often many powers of ten above the others', and can give false etching), and the face keeps its structure. In a cycle, residues stay on top and block the face, and a solid that their chemical potentials favour is only noted. The precursor was also run by itself, on the steps that all its cycles on this face share, and once more with its metal's carbides, nitrides, oxides and phosphides free to grow and one atomic layer of the film within reach. Any carbon of its own can also become graphite, with no barrier, in a third such run, and in no other. In those three its own O, and its N except on a nitride, are crowded as its other fragments are. No other solid has a surface of its own, so the model can miss the growth of an oxide that ends a real window. The cycles ended sooner only where they repeated exactly, or were very slow to integrate. Any others are marked as still changing if their deposit varied by over 5% plus 0.005 atoms a nm² in the last 30, unless they swing. A swing's mean can depend on the time steps. Bare foreign adatoms that are under 1e-20 a site name no solid, unless the face also holds islands of them, or bare carbon chains.", "crowding": "A fragment's binding weakens as in DFT's layers of it, or of one with the same two or more atoms other than H, and steeply beyond the densest, which a small cell can make too sharp for a large ligand. Any other, and NH3, is raised by the layer's spreading pressure times its van der Waals footprint, and if it's volatile by at most its binding. Any attraction in DFT's layers is left out, unless single atoms gather into islands. A gas with a calculated vapour pressure counts as volatile above 1e-4 Pa, a sharp switch that can itself start or stop the growth. Only this cycle's own layers lend their curves, so another cycle on this face may crowd the same fragment differently. A molecule that may lie on top of the layer takes almost no room, so one that evaporates slowly can pile up past a layer. A metal complex's saddle is raised as its reactants are, and any other by the mean of its two sides. There are no hydrogen bonds between unlike species, so NH3 and H2O are hindered too much. In 5678 of our rev-vdW-DF2 calculations of a fragment or a saddle in a layer of another, made after this rule was chosen, the mean rise was 0.52 eV, and 0.80 eV by this rule, whose mean error was 0.50 eV (77% of the rises' mean size). 40% of those layers were of O, CO, Cl or F, and 75% on pure metals. A full layer can jam, since a step's products need their whole size in it, which can give a false lack of growth. Growth can be very sensitive to those sizes: making one residue 7% smaller cut one cycle's a hundredfold, and giving fragments that differ only in H their own sizes, in place of one, moved some onsets by over 200 K, in several functionals alike. The model also assumes that H crowds only H, that bare metal atoms crowd only each other, that a co-reactant's own O, N, halogen, Si, B, Al or Zn species crowd only each other (but for O beside a halide or oxide precursor), and that all the rest crowd each other. In DFT's layers those groups do crowd each other. The assumption stands in for a real layer's defects and for reactions on top of it, so the groups' amounts can add up to more than a real face holds. One further run has a single group. Where a layer was calculated in two cells, and its lone fragment binds more strongly in the wider one than in the narrower, that gain is left out, as is any smaller repulsion."}, "checks_against_measurements": ["This model missed our pass mark against published processes (70% of each outcome right, and temperatures within 50 K, better than guessing their median and 75% in order). So did an earlier version, whose cases guided its changes. It ran at its own doses, on flat faces, and is fitted to no case, but wasn't built blind to any. Growth counted, self-limited or not, at any temperature that the paper tried, unless one foreign solid stayed favoured. The figures are rev-vdW-DF2's. Its new cases are too few for a pass. Of 6 processes that grew the metal, it grew it in 3, but all of those are just old cases with one more dose. In 6 that grew an oxide or a nitride, it grew no metal, but nothing else either. For 7 precursors, its temperatures of decomposition were a mean 219 K from the published ones (42% of the absolute temperature; +162 K with its sign), or 120 K (23%; +40 K) if their carbon can become graphite, against 85 K for guessing their median. Many of the published ones are only upper bounds, and one is disputed. On the old cases, which are no test of the changes, it grew the metal in 19 of the 24 that did (RPBE in 4, and rev-vdW-DF2 in 2 if every adsorbate crowds every other), and wrongly in 3 of the 11 that didn't. It was off by 78 K (16%; +58 K) in 18 lowest reported temperatures of growth, against 47 K for guessing, and by 267 K (50%; +255 K) in 8 of decomposition, or 126 K (24%; +37 K) with graphite, against 86 K. Temperatures outside 50 to 650 °C count as those ends, and without graphite 9 of the 15 precursors didn't decompose below 650 °C. Most of the processes that grew the metal burn the ligands of Ru, Rh or Ir, and none confirms the model's growth from a chloride, or of a silicide or an aluminide.", "Against the tabulated enthalpies of 26 whole reactions of 12 precursors (halides, carbonyls and RuO₄), for each molecule of precursor, the mean absolute error was 1.57 eV (47% of the mean size) in rev-vdW-DF2, 1.59 (47%) in r²SCAN+rVV10, 1.94 (57%) in optB88-vdW and 1.76 (52%) in RPBE. Every one was too far uphill in every method, so the methods' spread doesn't show this error. VASP repeated three of them in all but RPBE, and was a further 0.05 to 0.36 eV uphill (2% to 13% of the error). In rev-vdW-DF2, 93 differences between them of over 0.3 eV (5.1 on average) were 15% off, and 95% had the right sign. So rev-vdW-DF2 missed our pass mark (0.5 eV and 15%). For 3 that burn two precursors' ligands, the mean absolute error was 5.53 eV (8.9% of the mean size) in rev-vdW-DF2, 4.46 (7.1%) in r²SCAN+rVV10, 5.67 (9.1%) in optB88-vdW and 4.88 (7.8%) in RPBE. So rev-vdW-DF2 missed our pass mark (the same).", "Against 15 barriers of small molecules on Ru, Rh, Ir and NiAl, derived from measurements (three are those of functionals that match molecular beams, one of them RPBE), the mean absolute error was 0.41 eV (46% of the mean size) in rev-vdW-DF2, 0.50 (55%) in r²SCAN+rVV10, 0.35 (39%) in optB88-vdW and 0.16 (18%) in RPBE. On average rev-vdW-DF2 put the 7 from the gas 0.56 eV (77%) too low, the 5 splittings on the surface 0.29 eV (31%) too low and the 3 recombinations 0.28 eV (22%) too high. In rev-vdW-DF2, 29 differences between them of over 0.2 eV (0.87 on average) were 58% off, and 86% had the right sign. So rev-vdW-DF2 missed our pass mark (0.2 eV and 25%, with differences under 50% off and 85% right in sign). RPBE met it. Trends between faces are barely tested. No measured case had a halogen, a precursor or a large ligand, or was on Mo or a silicide.", "Against 9 binding energies of H, O and small molecules on Ru, Rh and Ir, derived from measurements, the mean absolute error was 0.33 eV (29% of the mean size) in rev-vdW-DF2, 0.49 (43%) in r²SCAN+rVV10, 0.33 (29%) in optB88-vdW and 0.29 (25%) in RPBE. In rev-vdW-DF2, all of them were too strong. RPBE's error is mostly that of NH₃ and two alkanes, which it binds too weakly or not at all. In rev-vdW-DF2, 7 differences between them of over 0.2 eV (0.61 on average) were 25% off, and 100% had the right sign. So rev-vdW-DF2 missed our pass mark (0.2 eV and 25%, with differences under 50% off and 85% right in sign). Trends between faces are barely tested. No measured case had a halogen, a precursor or a large ligand, or was on Mo or a compound."], "this_network": {"fragments": 57, "steps": {"with a saddle": 80, "with an estimated top": 3, "dropped, since a fragment of theirs falls apart by itself": 1}, "layers": 13}, "how_steps_are_given": "Each functional's list is the reaction energy and the barrier (electronic, in eV), and log10 of the rate constant per second at 200, 300 and 400 °C. All are for the bare face, and count from reactants that lie apart, so crowding changes them. A rate is the constant times each reactant's coverage, and a landing's is for one site at its dose's pressure. The bonds and the prefactor are rev-vdW-DF2's, and the prefactor goes with the electronic barrier at 300 °C. The lists of fastest steps rank only scissions, chosen transfers and desorption, and not additions or most other reverse steps, which may be faster.", "cycle": {"simulation": "rev-vdW-DF2's at 400 °C", "outcome": "no growth of Rh, with solid C favoured", "route": "A closed route for one unit of film, which doesn't run at any useful rate. It's pieced together from the commonest steps in any of that simulation's cycles, with a preference for taking up a co-reactant and for ordinary by-products.", "net": {"reaction": "Rh(acac)3(g) + 9 Zn(C2H5)2(g) → Rh(s) + 9 Zn(g) + 45/2 C2H4(g) + 6 CO(g) + 21/2 H2(g)", "electronic energy, and free energy at 200, 300 and 400 °C with each gas at 1 bar, in eV": {"rev-vdW-DF2": [28.98, 1.02, -4.04, -9.07], "r²SCAN+rVV10": [35.74, 7.78, 2.72, -2.31], "optB88-vdW": [27.88, -0.08, -5.14, -10.17], "RPBE": [23.85, -4.1, -9.16, -14.19]}, "agreement": "The functionals disagree on the sign at 300 °C, where they differ by up to 11.88 eV, or 226% of its mean size.", "by_other_methods": {"about": "Enthalpy at 298 K, partly from measurement. The gases and the solid's free atoms are in each method, in Gaussians, with rev-vdW-DF2's vibrations. The atoms condense by their elements' measured enthalpies of sublimation (CRC Handbook, 2000), and a compound forms from its elements in rev-vdW-DF2. It has no spin–orbit coupling, whose lowering of a heavy atom would put deposition further downhill. No rate or simulation uses it. Against the tabulated enthalpies of 12 reductions of gaseous halides and oxides by H₂, the mean absolute error was 0.46 eV (20% of the mean size) in ωB97M-V, 0.55 (23%) in ωB97M(2) and 0.35 (15%) in CCSD(T). So ωB97M-V missed our pass mark (0.5 eV and 15%). On the 26 reactions by which the slabs' methods were checked, the mean absolute error was 0.72 eV (21% of the mean size) in ωB97M-V, 0.85 (25%) in ωB97M(2) and 0.32 (9.4%) in CCSD(T). On the 3 that burn ligands, the mean absolute error was 1.68 eV (2.7% of the mean size) in ωB97M-V, 1.68 (2.7%) in ωB97M(2) and 0.32 (2.1%) in CCSD(T) (on the 1 that gave a value). No scored case had Rh or Ir.", "enthalpy_at_25_°C_eV": {"ωB97M-V": 25.08, "ωB97M(2)": 26.28}}}, "doses": [{"dose": "Rh(acac)3", "sum": "Rh(acac)3(g) → Rh(s) + 6 CO(g) + 21/2 H2(g) + 9/2 C2*", "steps": [{"step": "Rh(acac)3(g) → Rh(acac)3*", "rev-vdW-DF2": [-2.44, 0.0, 3.6, 3.6, 3.5], "r²SCAN+rVV10": [-3.27, 0.0, 3.6, 3.6, 3.5], "optB88-vdW": [-2.52, 0.0, 3.6, 3.6, 3.5], "RPBE": [1.55, 1.55, -21.9, -19.1, -17.1]}, {"step": "Rh(acac)3* → Rh(CH3C(O)CHC(CH2)O)(acac)2* + H*", "rev-vdW-DF2": [-1.2, 0.39, 10.1, 10.6, 10.9], "r²SCAN+rVV10": [-1.55, 0.33, 10.7, 11.1, 11.4], "optB88-vdW": [-1.04, 0.5, 8.9, 9.6, 10.1], "RPBE": [0.23, 0.5, 8.9, 9.6, 10.1], "bonds_at_the_saddle": "C–H 1.39 Å", "log10_prefactor": 14.0}, {"step": "Rh(CH3C(O)CHC(CH2)O)(acac)2* → Rh(acac)2* + CH3C(O)CHC(CH2)O*", "rev-vdW-DF2": [-0.39, 0.96, 4.5, 6.2, 7.5], "r²SCAN+rVV10": [-0.4, 1.09, 3.1, 5.1, 6.5], "optB88-vdW": [-0.33, 0.92, 5.0, 6.6, 7.8], "RPBE": [-0.82, 0.56, 8.7, 9.8, 10.5], "bonds_at_the_saddle": "Rh–O 2.72 Å", "log10_prefactor": 14.7}, {"step": "Rh(acac)2* → Rh(CH3C(O)CHC(CH2)O)(acac)* + H*", "rev-vdW-DF2": [-0.42, 0.42, 10.5, 11.1, 11.5], "r²SCAN+rVV10": [-0.53, 0.39, 10.7, 11.3, 11.7], "optB88-vdW": [-0.36, 0.47, 9.9, 10.6, 11.1], "RPBE": [-0.28, 0.41, 10.6, 11.2, 11.6], "bonds_at_the_saddle": "C–H 1.41 Å", "log10_prefactor": 14.8}, {"step": "Rh(CH3C(O)CHC(CH2)O)(acac)* → Rh(acac)* + CH3C(O)CHC(CH2)O*", "note": "Its top is the highest of several saddles.", "rev-vdW-DF2": [0.93, 1.29, 0.2, 2.7, 4.3], "r²SCAN+rVV10": [1.1, 1.36, -0.5, 2.1, 3.8], "optB88-vdW": [0.89, 1.26, 0.6, 2.9, 4.6], "RPBE": [0.27, 1.07, 2.7, 4.7, 6.0], "bonds_at_the_saddle": "Rh–O 2.47 Å", "log10_prefactor": 14.0}, {"step": "Rh(acac)* → Rh(CH3C(O)CHC(CH2)O)* + H*", "rev-vdW-DF2": [-0.53, 0.35, 9.9, 10.3, 10.6], "r²SCAN+rVV10": [-0.7, 0.29, 10.5, 10.8, 11.0], "optB88-vdW": [-0.42, 0.46, 8.8, 9.4, 9.8], "RPBE": [-0.15, 0.61, 7.1, 8.0, 8.7], "bonds_at_the_saddle": "C–H 1.40 Å", "log10_prefactor": 13.4}, {"step": "Rh(CH3C(O)CHC(CH2)O)* → Rh* + CH3C(O)CHC(CH2)O*", "rev-vdW-DF2": [0.39, 0.71, 5.3, 6.6, 7.6], "r²SCAN+rVV10": [0.37, 0.68, 5.6, 6.9, 7.8], "optB88-vdW": [0.41, 0.71, 5.3, 6.6, 7.6], "RPBE": [0.4, 0.77, 4.7, 6.2, 7.2], "bonds_at_the_saddle": "Rh–O 2.38 Å", "log10_prefactor": 12.9}, {"step": "CH3C(O)CHC(CH2)O* → CH2C(O)CHC(CH2)O* + H*", "times": "3", "rev-vdW-DF2": [-0.4, 0.26, 10.7, 10.9, 11.1], "r²SCAN+rVV10": [-0.52, 0.2, 11.3, 11.4, 11.6], "optB88-vdW": [-0.29, 0.39, 9.3, 9.8, 10.2], "RPBE": [-0.12, 0.52, 7.9, 8.7, 9.2], "bonds_at_the_saddle": "C–H 1.44 Å", "log10_prefactor": 13.2}, {"step": "CH2C(O)CHC(CH2)O* → CH2C(O)CHC(CH)O* + H*", "times": "3", "rev-vdW-DF2": [0.54, 1.13, 3.2, 5.1, 6.4], "r²SCAN+rVV10": [0.63, 1.24, 2.0, 4.1, 5.5], "optB88-vdW": [0.62, 1.2, 2.4, 4.4, 5.8], "RPBE": [0.38, 0.99, 4.7, 6.3, 7.4], "bonds_at_the_saddle": "C–H 1.58 Å", "log10_prefactor": 15.0}, {"step": "CH2C(O)CHC(CH)O* → CH2C(O)CHCO* + CH*", "times": "3", "rev-vdW-DF2": [-0.68, 0.52, 7.8, 8.7, 9.4], "r²SCAN+rVV10": [-0.86, 0.52, 7.8, 8.7, 9.4], "optB88-vdW": [-0.59, 0.6, 7.0, 8.1, 8.8], "RPBE": [-0.45, 0.65, 6.4, 7.6, 8.4], "bonds_at_the_saddle": "C–C 1.82 Å", "log10_prefactor": 13.3}, {"step": "CH2C(O)CHCO* → CH2C(CH)O* + CO*", "times": "3", "rev-vdW-DF2": [-0.26, 0.82, 5.4, 6.9, 7.9], "r²SCAN+rVV10": [-0.28, 0.91, 4.4, 6.1, 7.3], "optB88-vdW": [-0.23, 0.81, 5.5, 7.0, 8.0], "RPBE": [-0.44, 0.6, 7.7, 8.8, 9.6], "bonds_at_the_saddle": "C–C 1.83 Å", "log10_prefactor": 14.1}, {"step": "CH2C(CH)O* → CH2C(C)O* + H*", "times": "3", "rev-vdW-DF2": [-0.1, 0.45, 10.3, 10.9, 11.4], "r²SCAN+rVV10": [-0.17, 0.56, 9.1, 10.0, 10.6], "optB88-vdW": [-0.02, 0.47, 10.1, 10.8, 11.3], "RPBE": [-0.04, 0.23, 12.6, 12.9, 13.1], "bonds_at_the_saddle": "C–H 1.55 Å", "log10_prefactor": 14.9}, {"step": "CH2C(C)O* → CH2CO* + C*", "times": "3", "rev-vdW-DF2": [-0.29, 0.55, 8.4, 9.3, 10.0], "r²SCAN+rVV10": [-0.39, 0.65, 7.3, 8.5, 9.3], "optB88-vdW": [-0.27, 0.54, 8.5, 9.4, 10.1], "RPBE": [-0.27, 0.39, 10.1, 10.8, 11.2], "bonds_at_the_saddle": "C–C 1.99 Å", "log10_prefactor": 14.2}, {"step": "CH2CO* → CHCO* + H*", "times": "3", "rev-vdW-DF2": [-0.17, 0.5, 9.6, 10.3, 10.8], "r²SCAN+rVV10": [-0.14, 0.56, 8.9, 9.7, 10.3], "optB88-vdW": [-0.12, 0.55, 9.0, 9.8, 10.4], "RPBE": [-0.26, 0.4, 10.6, 11.2, 11.6], "bonds_at_the_saddle": "C–H 1.54 Å", "log10_prefactor": 14.7}, {"step": "CHCO* → CO* + CH*", "times": "3", "rev-vdW-DF2": [-1.19, 0.24, 11.0, 11.4, 11.7], "r²SCAN+rVV10": [-1.33, 0.2, 11.4, 11.8, 12.0], "optB88-vdW": [-1.13, 0.32, 10.1, 10.7, 11.0], "RPBE": [-1.11, 0.31, 10.2, 10.8, 11.1], "bonds_at_the_saddle": "C–C 1.59 Å", "log10_prefactor": 13.5}, {"step": "CO* → CO(g)", "times": "6", "rev-vdW-DF2": [2.1, 2.1, -5.7, -1.9, 0.7], "r²SCAN+rVV10": [2.3, 2.3, -7.8, -3.7, -0.8], "optB88-vdW": [2.0, 2.0, -4.6, -1.0, 1.5], "RPBE": [1.58, 1.58, -0.2, 2.7, 4.6], "log10_prefactor": 16.6}, {"step": "2 CH* → C2H2*", "times": "3/2", "rev-vdW-DF2": [0.46, 1.14, 0.6, 2.8, 4.3], "r²SCAN+rVV10": [0.57, 1.21, -0.1, 2.1, 3.7], "optB88-vdW": [0.4, 1.13, 0.7, 2.9, 4.4], "RPBE": [0.4, 1.13, 0.8, 2.9, 4.4], "bonds_at_the_saddle": "C–C 2.31 Å", "log10_prefactor": 12.8}, {"step": "C2H2* → CHC* + H*", "times": "3/2", "rev-vdW-DF2": [0.27, 0.97, 4.6, 6.2, 7.3], "r²SCAN+rVV10": [0.17, 0.93, 5.1, 6.6, 7.7], "optB88-vdW": [0.4, 1.09, 3.3, 5.1, 6.4], "RPBE": [0.39, 1.09, 3.3, 5.1, 6.4], "bonds_at_the_saddle": "C–H 1.61 Å", "log10_prefactor": 14.7}, {"step": "CH* + C* → CHC*", "times": "3", "rev-vdW-DF2": [0.45, 1.33, -1.1, 1.3, 3.1], "r²SCAN+rVV10": [0.57, 1.42, -2.1, 0.5, 2.4], "optB88-vdW": [0.45, 1.31, -1.0, 1.5, 3.2], "RPBE": [0.42, 1.3, -0.8, 1.6, 3.3], "bonds_at_the_saddle": "C–C 2.29 Å", "log10_prefactor": 13.0}, {"step": "CHC* → C2* + H*", "times": "9/2", "rev-vdW-DF2": [0.56, 1.32, 0.6, 2.9, 4.5], "r²SCAN+rVV10": [0.49, 1.31, 0.7, 2.9, 4.5], "optB88-vdW": [0.6, 1.36, 0.2, 2.6, 4.2], "RPBE": [0.59, 1.35, 0.3, 2.6, 4.2], "bonds_at_the_saddle": "C–H 1.63 Å", "log10_prefactor": 14.5}, {"step": "2 H* → H2*", "times": "21/2", "rev-vdW-DF2": [0.57, 0.59, 7.6, 8.9, 9.8], "r²SCAN+rVV10": [0.62, 0.63, 7.1, 8.5, 9.4], "optB88-vdW": [0.53, 0.57, 8.1, 9.3, 10.1], "RPBE": [0.53, 0.55, 8.1, 9.3, 10.1], "bonds_at_the_saddle": "H–H 1.17 Å", "log10_prefactor": 14.1}, {"step": "H2* → H2(g)", "times": "21/2", "rev-vdW-DF2": [0.47, 0.47, 9.4, 10.2, 10.7], "r²SCAN+rVV10": [0.65, 0.65, 7.4, 8.6, 9.3], "optB88-vdW": [0.39, 0.39, 10.3, 10.9, 11.3], "RPBE": [0.22, 0.22, 12.0, 12.3, 12.6], "log10_prefactor": 14.3}, {"step": "Rh* → Rh(s)", "reaction_energy_eV": {"rev-vdW-DF2": -1.55, "r²SCAN+rVV10": -1.62, "optB88-vdW": -1.47, "RPBE": -1.36}}]}, {"dose": "Zn(C2H5)2", "sum": "9 Zn(C2H5)2(g) + 9/2 C2* → 9 Zn(g) + 45/2 C2H4(g)", "steps": [{"step": "Zn(C2H5)2(g) → Zn(C2H5)* + C2H5*", "times": "9", "note": "No minimum was found for Zn(C2H5)2*, whose pieces stand for it.", "rev-vdW-DF2": [-2.29, 0.0, 4.9, 4.8, 4.8], "r²SCAN+rVV10": [-2.63, 0.0, 4.9, 4.8, 4.8], "optB88-vdW": [-2.35, 0.0, 4.9, 4.8, 4.8], "RPBE": [-1.11, 0.0, 4.9, 4.8, 4.8]}, {"step": "Zn(C2H5)* → Zn* + C2H5*", "times": "9", "rev-vdW-DF2": [-0.15, 0.45, 7.5, 8.3, 8.9], "r²SCAN+rVV10": [-0.15, 0.36, 8.6, 9.2, 9.6], "optB88-vdW": [-0.14, 0.49, 7.1, 8.0, 8.6], "RPBE": [0.35, 0.85, 3.3, 4.8, 5.9], "bonds_at_the_saddle": "Zn–C 2.10 Å", "log10_prefactor": 12.3}, {"step": "C2H5* → C2H4* + H*", "times": "18", "rev-vdW-DF2": [-0.37, 0.36, 9.6, 10.1, 10.5], "r²SCAN+rVV10": [-0.46, 0.32, 10.0, 10.4, 10.8], "optB88-vdW": [-0.28, 0.48, 8.4, 9.1, 9.6], "RPBE": [-0.21, 0.51, 8.0, 8.8, 9.4], "bonds_at_the_saddle": "C–H 1.33 Å", "log10_prefactor": 13.3}, {"step": "C2* + H* → CHC*", "times": "9/2", "rev-vdW-DF2": [-0.56, 0.76, 5.5, 6.9, 7.9], "r²SCAN+rVV10": [-0.49, 0.82, 4.8, 6.4, 7.4], "optB88-vdW": [-0.6, 0.76, 5.5, 6.9, 7.9], "RPBE": [-0.59, 0.76, 5.5, 6.9, 7.9], "bonds_at_the_saddle": "C–H 1.63 Å", "log10_prefactor": 13.6}, {"step": "CHC* + H* → C2H2*", "times": "9/2", "rev-vdW-DF2": [-0.27, 0.7, 6.0, 7.3, 8.3], "r²SCAN+rVV10": [-0.17, 0.75, 5.4, 6.8, 7.8], "optB88-vdW": [-0.4, 0.7, 6.0, 7.3, 8.3], "RPBE": [-0.39, 0.7, 6.0, 7.3, 8.2], "bonds_at_the_saddle": "C–H 1.61 Å", "log10_prefactor": 13.5}, {"step": "C2H2* + H* → CH2CH*", "times": "9/2", "rev-vdW-DF2": [0.42, 0.63, 6.1, 7.3, 8.2], "r²SCAN+rVV10": [0.46, 0.67, 5.7, 7.0, 7.9], "optB88-vdW": [0.37, 0.64, 6.0, 7.3, 8.1], "RPBE": [0.35, 0.62, 6.2, 7.4, 8.3], "bonds_at_the_saddle": "C–H 1.50 Å", "log10_prefactor": 12.9}, {"step": "CH2CH* + H* → C2H4*", "times": "9/2", "rev-vdW-DF2": [0.07, 0.52, 7.1, 8.2, 8.9], "r²SCAN+rVV10": [0.17, 0.62, 6.1, 7.3, 8.2], "optB88-vdW": [-0.08, 0.48, 7.6, 8.6, 9.3], "RPBE": [-0.13, 0.49, 7.5, 8.5, 9.2], "bonds_at_the_saddle": "C–H 1.61 Å", "log10_prefactor": 12.8}, {"step": "C2H4* → C2H4(g)", "times": "45/2", "rev-vdW-DF2": [1.26, 1.26, 3.3, 5.4, 6.9], "r²SCAN+rVV10": [1.49, 1.49, 0.7, 3.3, 5.1], "optB88-vdW": [1.23, 1.23, 3.6, 5.7, 7.2], "RPBE": [0.51, 0.51, 11.2, 12.0, 12.5], "log10_prefactor": 16.5}, {"step": "Zn* → Zn(g)", "times": "9", "rev-vdW-DF2": [1.69, 1.69, -3.7, -0.6, 1.5], "r²SCAN+rVV10": [2.13, 2.13, -8.3, -4.5, -1.8], "optB88-vdW": [1.65, 1.65, -3.3, -0.3, 1.8], "RPBE": [1.21, 1.21, 1.5, 3.6, 5.1], "log10_prefactor": 14.3}]}]}, "competing_reactions": {"fastest_steps_of_each_reactant_and_ligand": {"Rh(acac)3*": [{"step": "Rh(acac)3* → Rh(CH3C(O)CHC(CH2)O)(acac)2* + H*", "values": "as above"}, {"step": "Rh(acac)3* → Rh(acac)2* + acac*", "note": "Its top isn't a converged saddle, but is held where a learned potential's was.", "rev-vdW-DF2": [-1.3, 0.82, 5.0, 6.5, 7.5], "r²SCAN+rVV10": [-1.54, 0.94, 3.7, 5.4, 6.6], "optB88-vdW": [-1.12, 0.77, 5.5, 6.9, 7.9], "RPBE": [-0.33, 0.83, 4.8, 6.4, 7.4], "log10_prefactor": 13.7}, {"step": "Rh(acac)3* → Rh(acac)3(g)", "rev-vdW-DF2": [2.44, 2.44, -4.0, 0.6, 3.9], "r²SCAN+rVV10": [3.27, 3.27, -12.9, -6.7, -2.4], "optB88-vdW": [2.52, 2.52, -4.8, 0.0, 3.3], "RPBE": [-1.55, 0.0, 13.0, 13.1, 13.1], "log10_prefactor": 22.1}], "acac*": [{"step": "acac* → CH3C(O)CHC(CH2)O* + H*", "rev-vdW-DF2": [-0.29, 0.39, 10.5, 11.1, 11.4], "r²SCAN+rVV10": [-0.41, 0.32, 11.2, 11.6, 11.9], "optB88-vdW": [-0.25, 0.46, 9.8, 10.4, 10.9], "RPBE": [-0.26, 0.43, 10.1, 10.7, 11.2], "bonds_at_the_saddle": "C–H 1.42 Å", "log10_prefactor": 14.5}], "C2H5*": [{"step": "C2H5* → CH3CH* + H*", "rev-vdW-DF2": [-0.36, 0.3, 10.5, 10.8, 11.1], "r²SCAN+rVV10": [-0.46, 0.25, 11.0, 11.2, 11.4], "optB88-vdW": [-0.18, 0.41, 9.3, 9.9, 10.3], "RPBE": [-0.21, 0.45, 8.9, 9.5, 10.0], "bonds_at_the_saddle": "C–H 1.58 Å", "log10_prefactor": 13.5}, {"step": "C2H5* → C2H4* + H*", "values": "as above"}, {"step": "C2H5* → CH2* + CH3*", "rev-vdW-DF2": [0.04, 0.98, 3.4, 5.0, 6.2], "r²SCAN+rVV10": [-0.12, 0.97, 3.5, 5.2, 6.3], "optB88-vdW": [0.26, 1.12, 1.9, 3.8, 5.1], "RPBE": [0.4, 1.2, 1.0, 3.1, 4.5], "bonds_at_the_saddle": "C–C 1.99 Å", "log10_prefactor": 13.6}]}, "the_precursor_alone": {"about": "One dose and purge of the precursor on the clean face at 400 °C, in rev-vdW-DF2's simulation.", "gases_given_off_less_taken_up_per_nm2": {"H2(g)": 6.1, "CO(g)": 3.5, "Rh(acac)3(g)": -0.58}, "left_on_each_nm2": {"C*": 4.0, "C2*": 0.59}, "one_of_its_routes": "Rh(acac)3(g) → Rh(s) + 6 CO(g) + 21/2 H2(g) + 9 C*", "steps": [{"step": "Rh(acac)3(g) → Rh(acac)3*", "values": "as above"}, {"step": "Rh(acac)3* → Rh(CH3C(O)CHC(CH2)O)(acac)2* + H*", "values": "as above"}, {"step": "Rh(CH3C(O)CHC(CH2)O)(acac)2* → Rh(acac)2* + CH3C(O)CHC(CH2)O*", "values": "as above"}, {"step": "Rh(acac)2* → Rh(CH3C(O)CHC(CH2)O)(acac)* + H*", "values": "as above"}, {"step": "Rh(CH3C(O)CHC(CH2)O)(acac)* → Rh(acac)* + CH3C(O)CHC(CH2)O*", "values": "as above"}, {"step": "Rh(acac)* → Rh(CH3C(O)CHC(CH2)O)* + H*", "values": "as above"}, {"step": "Rh(CH3C(O)CHC(CH2)O)* → Rh* + CH3C(O)CHC(CH2)O*", "values": "as above"}, {"step": "CH3C(O)CHC(CH2)O* → CH2C(O)CHC(CH2)O* + H*", "times": "3", "values": "as above"}, {"step": "CH2C(O)CHC(CH2)O* → CH2C(O)CHC(CH)O* + H*", "times": "3", "values": "as above"}, {"step": "CH2C(O)CHC(CH)O* → CH2C(O)CHCO* + CH*", "times": "3", "values": "as above"}, {"step": "CH2C(O)CHCO* → CH2C(CH)O* + CO*", "times": "3", "values": "as above"}, {"step": "CH2C(CH)O* → CH2C(C)O* + H*", "times": "3", "values": "as above"}, {"step": "CH2C(C)O* → CH2CO* + C*", "times": "3", "values": "as above"}, {"step": "CH2CO* → CHCO* + H*", "times": "3", "values": "as above"}, {"step": "CHCO* → CO* + CH*", "times": "3", "values": "as above"}, {"step": "CO* → CO(g)", "times": "6", "values": "as above"}, {"step": "CH* → C* + H*", "times": "6", "rev-vdW-DF2": [0.28, 1.03, 3.5, 5.2, 6.4], "r²SCAN+rVV10": [0.17, 0.98, 3.9, 5.6, 6.8], "optB88-vdW": [0.35, 1.09, 2.8, 4.6, 5.9], "RPBE": [0.37, 1.1, 2.7, 4.5, 5.9], "bonds_at_the_saddle": "C–H 1.61 Å", "log10_prefactor": 14.2}, {"step": "2 H* → H2*, with no saddle by assumption", "times": "21/2", "note": "Many starts of H2* fell apart as they relaxed on the learned potential PET-MAD, so the simulation lets it split and rejoin with no saddle, beside any path that has one. DFT didn't test that.", "reaction_energy_eV": {"rev-vdW-DF2": 0.57, "r²SCAN+rVV10": 0.62, "optB88-vdW": 0.53, "RPBE": 0.53}}, {"step": "H2* → H2(g)", "times": "21/2", "values": "as above"}, {"step": "Rh* → Rh(s)", "values": "as above"}]}, "by_thermodynamics": {"about": "Each reactant's most favourable overall reaction by itself or with the film, whatever its rate, among the calculated solids and this network's gases, by rev-vdW-DF2's free energy at 300 °C.", "Rh(acac)3": {"reaction": "Rh(acac)3(g) → Rh(s) + 27/4 C(s) + 3 CO2(g) + 21/4 CH4(g)", "electronic energy, and free energy at 200, 300 and 400 °C with each gas at 1 bar, in eV": {"rev-vdW-DF2": [-4.12, -9.22, -10.18, -11.11], "r²SCAN+rVV10": [-3.84, -8.94, -9.89, -10.83], "optB88-vdW": [-4.01, -9.11, -10.07, -11.0], "RPBE": [-4.95, -10.05, -11.01, -11.94]}, "agreement": "The functionals agree on the sign at 300 °C, where they differ by up to 1.12 eV, or 11% of its mean size."}, "Zn(C2H5)2": {"reaction": "Rh(s) + Zn(C2H5)2(g) → RhZn(s) + 3/2 C(s) + 5/2 CH4(g)", "electronic energy, and free energy at 200, 300 and 400 °C with each gas at 1 bar, in eV": {"rev-vdW-DF2": [-3.01, -3.75, -3.89, -4.02], "r²SCAN+rVV10": [-3.35, -4.09, -4.23, -4.36], "optB88-vdW": [-3.02, -3.77, -3.9, -4.03], "RPBE": [-2.58, -3.32, -3.46, -3.59]}, "agreement": "The functionals agree on the sign at 300 °C, where they differ by up to 0.77 eV, or 20% of its mean size."}}, "decomposition_in_the_gas": {"method": "Single points in Gaussian bases in our DFT code, on PBE0-D3(BJ) structures, for the single steps that a search with the learned potential OrbMol-v2 found likeliest. Saddles have transition-state theory's rates, and bonds that break without one a ceiling, from rejoining at every collision. The rates are for 10 Pa of the vapour in 100 Pa of N2, and are forward ones alone, so less is lost where the products rejoin. Surfaces, chains and routes of several steps aren't counted, and can be far faster. Against 5 measured rates of silanes' and aluminium alkyls' eliminations at high pressure, the rates were off by a mean factor of 18.1 in ωB97M-V, 19.8 in PBE0-D3(BJ) and 86.0 in r²SCAN-D4. As free-energy barriers, in ωB97M-V, 8 differences between them of over 0.2 eV (0.68 on average) were 29% off, and 100% had the right sign. So ωB97M-V missed our pass mark (tenfold, with differences under 50% off and 85% right in sign). No transition metal's rate was checked, nor the slowing at low pressure. These rates aren't in the simulation.", "Rh(acac)3": {"fastest_at_400_°C": "Rh(acac)3 → Rh(acac)2 + acac", "log10 of a ceiling on the calculated channels' forward rate per second at 200, 300 and 400 °C": {"ωB97M-V": [-8.3, -3.0, 0.8], "PBE0-D3(BJ)": [-8.3, -2.9, 0.8], "r²SCAN-D4": [-11.1, -5.8, -1.7], "ωB97M(2)": [-11.8, -5.9, -1.7]}}, "Zn(C2H5)2": {"fastest_at_400_°C": "Zn(C2H5)2 → Zn(C2H5) + C2H5", "doubts": ["The total lacks Zn(C2H5)2 → Zn(CH3CH) + C2H6, which has no rate but may be faster."], "log10 of a ceiling on the calculated channels' forward rate per second at 200, 300 and 400 °C": {"ωB97M-V": [-8.5, -4.7, -1.7], "PBE0-D3(BJ)": [-8.0, -4.0, -0.7], "r²SCAN-D4": [-6.4, -2.9, 0.0], "ωB97M(2)": [-8.7, -5.0, -2.1], "CCSD(T)": [-8.4, -4.7, -2.1]}}}}, "simulated_growth": {"about": "Simulated every 25 °C. Growth is the metal's atoms a nm² in the last cycle, and counts from 0.15. It's unlimited, as in chemical vapour deposition, if it's over 30 or if a dose of the precursor by itself still deposits over a quarter as much after 200 to 1,900 s of it, on the shared steps, which lack any traps or routes that this cycle's add. That deposit may then still be changing, by tenfold or more. What one reactant deposits otherwise is named at about that share, and etching is a net loss of the metal. Such rates assume an endless supply of gas. Self-limited growth needn't be saturated, since the cycle may clear the residues that stop a reactant by itself. A window is where growth is self-limited, the metal's share of the deposit is within 9 at.% of the film's, the precursor doesn't go on depositing with its residues, and no foreign solid is named. One is named only if it's favoured at the end of every dose (in unlimited growth, of the precursor's), among the elements and the incomplete set of compounds, nearly all binary, that were calculated. The face also has to hold over one atom a nm² of each of its foreign elements, even if only in whole ligands, so a solid may be favoured within a window too. Of several, the one that gains most for each of its atoms is named, though another may be more stable. All four functionals put every checked deposition from a halide, a carbonyl or RuO4 too far uphill, by about half of its enthalpy's mean size, so a lack of growth, or etching, may be false even where they agree.", "doubt": "The precursor's carbon has no sink in the model's main runs, so any that stays shuts the face, and limits the growth by assumption. A lack of deposition by the precursor alone, or a window's upper end, is therefore no sign that it's stable. In the other limit, if its carbon can also become graphite with no barrier, which may be too easy, the precursor alone first goes on depositing at 225 °C in rev-vdW-DF2. Only bare C atoms and chains become graphite, so any other fragments can jam the face, and delay that by over 100 K. Zn leaves as fast as its vapour pressure in the model allows at 200 to 650 °C in r²SCAN+rVV10. That rate is an upper bound, and the pressure can be several powers of ten off, so any etching, onset or end of growth there is unsure. Near or below the simulated amounts of CHC*, DFT's layers rebuild the face or react, so their saturation is unsure, and a real face may go on reacting.", "rev-vdW-DF2": {"outcomes": {"50 to 650 °C": "no growth of Rh, with solid C favoured"}, "°C": [100, 150, 200, 250, 300, 350, 400], "Rh in a cycle": [0, 0, 0, 0, 0, 0, 0], "Rh from the precursor alone, with no sink for its carbon": [0, 0, 0, 0, 0, 0, 0], "Rh from the precursor alone, if its residues can form solids, and its carbon graphite, with no barrier": [0, 0, 0.063, 1.3, 15, 120, 770], "C left in broken ligands by its first dose": [8.2, 8.8, 8.0, 7.2, 6.6, 5.9, 5.2], "at_400_°C_where_the_cycles_give_no_growth": {"left_on_each_nm2": {"C2*": 4.5, "C*": 1.4, "Zn*": 1.0, "CHC*": 0.068}}}, "r²SCAN+rVV10": {"outcomes": {"50 to 100 °C": "no growth of Rh, with solid C favoured", "125 to 625 °C": "the cycles deposit an excess of the co-reactant's metal, with solid C favoured; the co-reactant by itself, from the clean face, goes on depositing its own metal", "650 °C": "no growth of Rh, with solid C favoured"}, "°C": [100, 150, 200, 250, 300, 350, 400], "Rh in a cycle": [0, 0, 0, 0, 0, 0, 0], "Zn in a cycle": [0.38, 2.7, 53, 630, 5200, 31000, 140000], "Rh from the precursor alone, with no sink for its carbon": [0, 0.0091, 0, 0, 0, 0, 0], "Rh from the precursor alone, if its residues can form solids, and its carbon graphite, with no barrier": [0, 0.02, 0.038, 0.66, 7.9, 73, 460], "atoms from Zn(C2H5)2 alone, in one dose after a long exposure of the clean face": [0.053, 2.6, 52, 630, 5200, 31000, 140000], "still_changing_in_the_last_cycle": "125 °C", "C left in broken ligands by its first dose": [8.3, 8.5, 11, 7.8, 7.9, 7.7, 7.3], "at_100_°C_where_the_cycles_give_no_growth": {"left_on_each_nm2": {"Zn*": 16, "Zn(C2H5)*": 4.3, "CH3C*": 2.1, "H*": 0.84}, "most_limiting_step": "The face is still slowly filling with C, of which the doses remove less than they bring."}}, "optB88-vdW": {"outcomes": {"50 to 650 °C": "no growth of Rh, with solid C favoured"}, "°C": [100, 150, 200, 250, 300, 350, 400], "Rh in a cycle": [0, 0, 0, 0, 0, 0, 0], "Rh from the precursor alone, with no sink for its carbon": [0.005, 0, 0, 0, 0, 0, 0], "Rh from the precursor alone, if its residues can form solids, and its carbon graphite, with no barrier": [0.0052, 0.014, 0.28, 5.0, 55, 430, 2500], "C left in broken ligands by its first dose": [8.8, 9.8, 8.0, 7.5, 7.0, 6.2, 5.3], "at_400_°C_where_the_cycles_give_no_growth": {"left_on_each_nm2": {"C2*": 4.3, "C*": 1.5}, "most_limiting_step": "C2H2* → C2H2(g), in the dose and purge of Zn(C2H5)2. Its barrier on the bare face is 2.71 eV. Made ten times faster both ways, it raises the growth a few cycles later from 1.2e-06 to 9.8e-05, the most of 45 tried that pile up no residue. Over the last 20 of 200 more cycles the mean growth is 9.8e-05 with that haste, and 1.2e-06 without."}}, "RPBE": {"outcomes": {"50 to 650 °C": "no growth of Rh, with solid C favoured"}, "°C": [100, 150, 200, 250, 300, 350, 400], "Rh in a cycle": [0, 0, 0, 0, 0, 0, 0], "Rh from the precursor alone, with no sink for its carbon": [0, 0, 0, 0, 0, 0, 0], "Rh from the precursor alone, if its residues can form solids, and its carbon graphite, with no barrier": [0, 0, 0, 0, 0, 0, 0], "C left in broken ligands by its first dose": [0, 0, 0, 0, 0, 0, 0], "at_400_°C_where_the_cycles_give_no_growth": {"left_on_each_nm2": {"C*": 3.5, "C2*": 0.7}}}, "rev-vdW-DF2, if every adsorbate crowds every other": {"50 to 650 °C": "no growth of Rh, with solid C favoured"}}, "one_simulated_cycle": {"about": "Cycle 3 of rev-vdW-DF2's simulation at 400 °C, on each nm². Only the largest amounts are given.", "doses": [{"dose": "Rh(acac)3", "gases_given_off_less_taken_up": {"Zn(g)": 0.98, "H2(g)": 0.028}, "left_after_its_purge": {"C2*": 4.6, "C*": 1.4, "Zn*": 0.051}}, {"dose": "Zn(C2H5)2", "gases_given_off_less_taken_up": {"C2H4(g)": 1100000, "Zn(C2H5)2(g)": -840000, "Zn(g)": 840000, "H2(g)": 710000, "C2H6(g)": 380000, "C2H2(g)": 250000, "CH4(g)": 3.4}, "left_after_its_purge": {"C2*": 4.5, "C*": 1.4, "Zn*": 1.0, "CHC*": 0.068}}]}, "simulated_window_up_to_400_°C": {"rev-vdW-DF2": "none", "r²SCAN+rVV10": "none", "optB88-vdW": "none", "RPBE": "none", "agreement": "No functional has one.", "rev-vdW-DF2, if every adsorbate crowds every other": "none"}}